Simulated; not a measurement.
{"reaction": "Te(NEtMe)2 → TeH(NEtMe) + MeN=CHMe", "what": "β-Hydride elimination from NEtMe in bis(ethylmethylamido)tellurium, in the gas", "ligands": {"NEtMe": "ethylmethylamido"}, "about": "Each species is calculated as one uncharged molecule in vacuum, in its lowest form found, whatever its form in a real solid, liquid or vapour. Molecules are chosen to fill series, and some have never been made.", "series": ["β-Hydride elimination from NEtMe in M(NEtMe)2, in the gas", "β-Hydride elimination from X in TeX2, in the gas"], "method": {"program": "The DFT code, in Gaussian basis sets, with all electrons and scalar relativity (X2C).", "structures": "Shapes, conformers and spins were searched with the learned potential OrbMol-v2. The lowest few of each spin were then relaxed in PBE0-D3(BJ), which also gave the harmonic vibrations. That used x2c-TZVPPall on C and H, and the energies' basis on other atoms.", "energies": "Single points on those structures, each with a search for lower electronic states, in x2c-TZVPPall (quadruple zeta from K on) with added diffuse functions, and with no counterpoise correction. Open shells are unrestricted, and so is a singlet where that lowers it. Each species has the spin that is lowest in ωB97M-V, which is the main method. ωB97M(2) is a double hybrid.", "CCSD(T)": "On restricted Hartree–Fock orbitals, in x2c-TZVPPall, plus MP2's change on going to x2c-QZVPPall with added diffuse functions. Hf to Hg instead have cc-pwCVTZ-PP and cc-pwCVQZ-PP, with core potentials. The valence is correlated, with any shells just under it, and the rest is frozen. It isn't extrapolated to a complete basis.", "thermal_terms": "An ideal gas at 1 bar, of rigid rotors with PBE0-D3(BJ)'s unscaled harmonic vibrations. The entropy of modes under about 100 cm⁻¹ is damped by Grimme's formula. Only one conformer counts, so entropies and free energies of floppy molecules are rough. All the methods share these terms, and the spin–orbit shift.", "charges_and_bond_orders": "Intrinsic charges and spin populations come from the DFT code's own form of intrinsic atomic orbitals, and bond orders are Wiberg–Mayer indices in similar orbitals.", "spin_orbit_coupling": "Its shift is that of self-consistent two-component PBE0, in a triple-zeta basis with spin–orbit core potentials on heavy atoms. A light degenerate radical has its first-order lowering instead, and a free F, Cl or Br atom has its hydride's shift plus that lowering (an atom's from the DFT code's built-in PBE atom)."}, "check_against_measurements": "This kind of step is unchecked, as the check had no such case. On 16 measured enthalpies of reductive elimination (of H2, CH4, SiH4 or a halogen, mostly from groups 13 and 14), ωB97M-V is off by a mean of 11 kJ/mol (3.7%), and passes the marks that were set beforehand.", "check_of_the_search": "Of 139 random reactions that were searched again, with 2.5 times the effort and other random starts, 0 of 263 species and 2 of 32 saddles came out over 4 kJ/mol lower. The largest fall in a barrier was 41 kJ/mol (13%). The reaction enthalpies moved by a mean of 0.1 kJ/mol (0.04%). That leaves out 1 whose repeat hadn't ended.", "doubts": ["Some of these results are doubtful; see the notes after them."], "products_less_reactants": {"enthalpy_at_298_K_kJ_per_mol": {"ωB97M-V": 48.0, "PBE0-D3(BJ)": 57.6, "r²SCAN-D4": 49.4, "ωB97M(2)": 52.7, "CCSD(T)": 48.7}, "agreement": "The 5 values agree on its sign. They span 10 kJ/mol, or 20% of ωB97M-V's.", "its_parts_kJ_per_mol": {"ωB97M-V electronic energy": 67.0, "spin–orbit shift": 0.0, "PBE0-D3(BJ) zero-point energy": -20.1, "heating to 298 K": 1.0}, "PBE0-D3(BJ)_entropy_at_298_K_J_per_mol_K": 190, "ωB97M-V_Gibbs_energy_at_1_bar_kJ_per_mol": {"298 K": -9, "500 K": -50, "700 K": -91}, "D3(BJ)_dispersion's_part_of_PBE0's_value_kJ_per_mol": 20.7}, "barrier": {"path": "One step, in the reactant's spin, in which a hydrogen moves from the ligand's β carbon to the centre, through a four-membered ring. No other mechanism was searched, and one may be faster.", "search": "It's the lowest found in 40 tries with the learned potential OrbMol-v2, refined in PBE0-D3(BJ). It was followed downhill to both sides in PBE0-D3(BJ) too.", "check_against_measurements": "This reaction counts as unchecked, as the check had too few cases like it. A check on 9 measured activation energies (of β-hydride elimination from alkyls of B, Al and Ga, and of the decay of SiH4, Si2H6 and GeH4) missed its marks, as only 5 gave a saddle in PBE0. With ωB97M-V added for such saddles, 9 of the same cases give one, and ωB97M-V is off by a mean of 10 kJ/mol (6.3%), and most on Si2H6, whose saddle lies under its products. Its changes between like molecules are 83% off, and too few are clear for a verdict.", "from_the_separate_reactants_to_the_saddle_without_tunnelling": {"enthalpy_at_298_K_kJ_per_mol": {"ωB97M-V": 209.5, "PBE0-D3(BJ)": 179.4, "r²SCAN-D4": 153.0, "ωB97M(2)": 198.3, "CCSD(T)": 184.1}, "agreement": "The 5 values agree on its sign. They span 57 kJ/mol, or 27% of ωB97M-V's.", "its_parts_kJ_per_mol": {"ωB97M-V electronic energy": 229.5, "spin–orbit shift": -2.0, "PBE0-D3(BJ) zero-point energy": -17.7, "heating to 298 K": -0.2}, "PBE0-D3(BJ)_entropy_at_298_K_J_per_mol_K": 4, "ωB97M-V_Gibbs_energy_at_1_bar_kJ_per_mol": {"298 K": 208, "500 K": 207, "700 K": 206}, "D3(BJ)_dispersion's_part_of_PBE0's_value_kJ_per_mol": 8.0}, "saddle_in_PBE0-D3(BJ)": {"imaginary_wavenumber_cm⁻¹": 438, "breaking": [{"bond": "C–H", "length_Å": 1.328, "order": 0.5}, {"bond": "Te–N", "length_Å": 2.594, "order": 0.42}], "forming": [{"bond": "Te–H", "length_Å": 1.949, "order": 0.4}], "moving_hydrogen's_intrinsic_charge_e": 0.04, "centre's_intrinsic_charge_e": 0.4, "atoms_Å": "Te 0.000 0.000 0.000; C -0.388 1.201 3.691; C 0.562 0.897 2.552; N 0.905 1.813 1.619; C 0.049 2.970 1.518; H -0.548 0.311 4.299; H 0.043 1.979 4.328; H -1.356 1.554 3.337; H -0.110 -0.074 1.944; H 1.407 0.264 2.838; H -1.021 2.735 1.439; H 0.333 3.550 0.641; H 0.174 3.612 2.401; C -2.997 -1.960 -1.695; C -2.015 -0.870 -2.094; N -0.683 -1.058 -1.557; C 0.075 -2.123 -2.167; H -2.679 -2.942 -2.047; H -3.096 -2.001 -0.608; H -3.982 -1.759 -2.122; H -2.385 0.097 -1.747; H -1.951 -0.816 -3.190; H 0.152 -1.972 -3.252; H -0.384 -3.105 -2.002; H 1.080 -2.149 -1.750"}}, "rates": {"method": "Transition-state theory for this one path, with no tunnelling or recrossing. It's capped where the step or its reverse would outrun the collisions of hard spheres 5 Å across. It's the forward rate alone, in the high-pressure limit, so a small molecule at a reactor's pressure can be far slower, and a surface far faster. The rates aren't checked against measurements, and an error of 10 kJ/mol changes one 8-fold at 300 °C. The methods share their entropies, whose error can be tenfold too, and isn't in the spread.", "200 °C": {"log10_of_the_rate_per_s": {"ωB97M-V": -9.9, "PBE0-D3(BJ)": -6.5, "r²SCAN-D4": -3.6, "ωB97M(2)": -8.6, "CCSD(T)": -7.1}, "spread_across_methods_in_powers_of_ten": 6.2, "in_ωB97M-V": {"set_by": "the saddle", "ΔH_kJ_per_mol": 210, "log10_of_the_prefactor_of_exp(−ΔH/RT)_per_s": 13.3}}, "300 °C": {"log10_of_the_rate_per_s": {"ωB97M-V": -5.7, "PBE0-D3(BJ)": -3.0, "r²SCAN-D4": -0.6, "ωB97M(2)": -4.7, "CCSD(T)": -3.4}, "spread_across_methods_in_powers_of_ten": 5.2, "in_ωB97M-V": {"set_by": "the saddle", "ΔH_kJ_per_mol": 210, "log10_of_the_prefactor_of_exp(−ΔH/RT)_per_s": 13.4}}, "400 °C": {"log10_of_the_rate_per_s": {"ωB97M-V": -2.8, "PBE0-D3(BJ)": -0.5, "r²SCAN-D4": 1.6, "ωB97M(2)": -1.9, "CCSD(T)": -0.8}, "spread_across_methods_in_powers_of_ten": 4.4, "in_ωB97M-V": {"set_by": "the saddle", "ΔH_kJ_per_mol": 209, "log10_of_the_prefactor_of_exp(−ΔH/RT)_per_s": 13.4}}}, "species": [{"species": "Te(NEtMe)2", "name": "bis(ethylmethylamido)tellurium", "formula": "C6H16N2Te", "spin": "singlet", "starts_relaxed": {"by the learned potential": 32, "by DFT, until clearly higher": 3}, "in_PBE0-D3(BJ)": {"bonds_to_the_centre": [{"ligand": "NEtMe", "count": 2, "distances_Å": {"Te–N": 2.003}, "bond_order": 0.88, "relaxed_force_constant_N_per_m": 264, "ligand's_intrinsic_charge_e": -0.3}], "angles_degrees": {"N–Te–N": [110]}, "centre's_charge_e": {"intrinsic": 0.59, "Bader": 0.92}, "dipole_moment_D": 1.35, "highest_filled_level_eV": -5.9, "orbital_gap_eV": 5.56, "zero_point_energy_kJ_per_mol": 579.5, "entropy_at_298_K_J_per_mol_K": 470, "strongest_harmonic_infrared_bands_[cm⁻¹,km/mol]": [[1020, 82], [2987, 139], [2999, 162], [3035, 89], [3124, 75]], "atoms_Å": "Te 0.000 0.000 0.000; C -1.113 -1.184 3.445; C -0.122 -0.118 3.005; N -0.503 0.640 1.830; C -1.629 1.523 2.018; H -0.756 -1.689 4.345; H -2.092 -0.758 3.672; H -1.243 -1.935 2.664; H 0.847 -0.580 2.809; H 0.026 0.597 3.827; H -2.573 1.000 2.225; H -1.775 2.134 1.128; H -1.434 2.191 2.866; C -3.624 -1.176 0.030; C -2.550 -1.211 -1.046; N -1.207 -1.491 -0.577; C -1.005 -2.834 -0.088; H -3.689 -2.124 0.567; H -3.417 -0.388 0.757; H -4.602 -0.979 -0.414; H -2.530 -0.254 -1.573; H -2.809 -1.978 -1.788; H -1.306 -3.554 -0.858; H -1.577 -3.067 0.820; H 0.050 -2.994 0.134"}}, {"species": "TeH(NEtMe)", "name": "(ethylmethylamido)hydridotellurium", "formula": "C3H9NTe", "spin": "singlet", "starts_relaxed": {"by the learned potential": 32, "by DFT, until clearly higher": 2}, "in_PBE0-D3(BJ)": {"bonds_to_the_centre": [{"ligand": "H", "count": 1, "distances_Å": {"Te–H": 1.679}, "bond_order": 0.94, "relaxed_force_constant_N_per_m": 244, "ligand's_intrinsic_charge_e": -0.06}, {"ligand": "NEtMe", "count": 1, "distances_Å": {"Te–N": 2.022}, "bond_order": 0.92, "relaxed_force_constant_N_per_m": 245, "ligand's_intrinsic_charge_e": -0.25}], "angles_degrees": {"H–Te–N": [97]}, "centre's_charge_e": {"intrinsic": 0.31, "Bader": 0.66}, "dipole_moment_D": 1.01, "highest_filled_level_eV": -6.22, "orbital_gap_eV": 5.25, "zero_point_energy_kJ_per_mol": 306.5, "entropy_at_298_K_J_per_mol_K": 366, "strongest_harmonic_infrared_bands_[cm⁻¹,km/mol]": [[2041, 85], [2952, 51], [2966, 81], [3052, 60], [3132, 52]], "atoms_Å": "Te 0.000 0.000 0.000; H -0.039 -1.648 -0.320; C -2.254 1.120 -2.291; C -1.017 0.392 -2.764; N 0.150 0.613 -1.921; C 1.368 0.170 -2.571; H -2.588 0.750 -1.320; H -3.068 0.977 -3.004; H -2.057 2.190 -2.199; H -0.744 0.765 -3.758; H -1.231 -0.683 -2.886; H 1.376 -0.909 -2.791; H 1.480 0.706 -3.520; H 2.231 0.395 -1.945"}}, {"species": "MeN=CHMe", "name": "N-methylethanimine", "formula": "C3H7N", "smiles": "CC=NC", "spin": "singlet"}], "notes_on_the_results": {"doubts": ["ωB97M-V's barrier is 25 kJ/mol above CCSD(T)'s 204 (both electronic), so the main value is unsure."]}, "run_times": ["search over shapes, conformers and spins, with the learned potential OrbMol-v2, 3 runs (11 to 25 atoms): 27 to 152 s each on 4 vCPUs (AMD EPYC).", "PBE0-D3(BJ) relaxations and vibrations, in the DFT code (25 atoms): 666 s on 8 vCPUs (Intel Xeon).", "single points in four functionals, with PBE0's charges and bond orders, in the DFT code, 2 runs (25 atoms): 256 to 507 s each on 8 vCPUs (AMD EPYC).", "PBE0-D3(BJ) relaxations and vibrations, in the DFT code, 2 runs (11 to 14 atoms): 15 to 151 s each on 4 vCPUs (AMD EPYC).", "single points in four functionals, with PBE0's charges and bond orders, in the DFT code, 2 runs (11 to 14 atoms): 34 to 143 s each on 4 vCPUs (AMD EPYC).", "PBE0 single points without and with spin–orbit coupling, in the DFT code, 2 runs (25 atoms): 23 to 41 s each on 8 vCPUs (AMD EPYC).", "CCSD(T) in a triple-zeta basis, and MP2 in a quadruple-zeta one, in the DFT code, 2 runs (25 atoms): 27 to 35 s each on one H200.", "PBE0 single points without and with spin–orbit coupling, in the DFT code, 2 runs (11 to 14 atoms): 4 to 13 s each on 4 vCPUs (AMD EPYC).", "CCSD(T) in a triple-zeta basis, and MP2 in a quadruple-zeta one, in the DFT code (14 atoms): 67 s on 16 vCPUs (AMD EPYC).", "CCSD(T) in a triple-zeta basis, and MP2 in a quadruple-zeta one, in the DFT code (11 atoms): 12 s on 8 vCPUs (AMD EPYC).", "search for the saddle point, with the learned potential OrbMol-v2 (25 atoms): 1,046 s on 4 vCPUs (AMD EPYC).", "PBE0-D3(BJ) saddle search and vibrations, in the DFT code (25 atoms): 773 s on 8 vCPUs (AMD EPYC)."]}